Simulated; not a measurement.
{"formula": "Ca3Ga2N4", "space_group": "C2/c", "property": "spin–orbit splittings at the band edges", "method": {"name": "r²SCAN with spin–orbit coupling", "program": "dft", "known_error": "In our tests on 11 semiconductors with no atom heavier than tellurium, r²SCAN's split-off energies were typically 5% under the measured ones (in Carrier and Wei, arXiv:cond-mat/0403409), while its gaps are usually too narrow, and its spin splittings have had only one test against measurement (Sakano et al., arXiv:1205.3005)."}, "notes": ["The bands, and so the gap, were made self-consistent with spin–orbit coupling, with no atom moved.", "The crystal has an inversion, which with time reversal keeps every level twofold, so no band's spins are split.", "The remaining notes are on the crystal's structure and ground state.", "The gap in r²SCAN is typically 20 to 30% too narrow, by our tests."], "values": {"r²SCAN_gap_without_the_coupling_eV": 2.56, "r²SCAN_gap_with_the_coupling_eV": 2.56, "valence_top_at": "Γ", "conduction_bottom_at": "Γ", "valence_spin_splitting_meV": 0, "valence_spin_splitting_coefficient_α_eV_Å": 0, "conduction_spin_splitting_meV": 0, "conduction_spin_splitting_coefficient_α_eV_Å": 0}, "structure": {"cell": {"a": 10.628, "b": 8.321, "c": 5.553, "beta": 91.19}, "sites": [["Ca", "4e", 0, 0.1016, 0.25], ["Ca", "8f", 0.1163, 0.3647, 0.5449], ["Ga", "8f", 0.203, 0.1192, 0.9054], ["N", "8f", 0.1178, 0.325, 0.0186], ["N", "8f", 0.158, 0.0812, 0.568]], "relaxed_in": "r²SCAN", "starting_structure": "a measured one from the Crystallography Open Database"}, "ground_state": {"method": "r²SCAN", "program": "dft", "energy_above_hull_meV_per_atom": 0, "magnetic_order": "none"}, "notes_on_the_results": {"notes": ["Without the coupling, the valence edge at Γ has three levels within 280 meV. With it, the second pair of levels there lies 268 meV lower than the first, and the third 284 meV lower. The closest fit to one threefold level has a split-off energy of 18 meV. That doesn't count as a value, since unrelated levels can fit so small an energy by chance.", "Without the coupling, the conduction edge isn't a threefold level that lies clear of the other bands, so it gets no split-off energy."]}, "run_times": {"this_property": ["r²SCAN+SOC single point with band energies (18 atoms, 36 k-points, with a search for the band edges): 3.8 min on 16 vCPUs (AMD EPYC)."]}}